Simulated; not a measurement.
{"formula": "ZnInAlS4", "space_group": "I-4", "property": "effective masses", "method": {"name": "r²SCAN without spin–orbit coupling or phonons, as the bare bands' conductivity masses, averaged over each edge's carriers at 300 K", "program": "The DFT code and BoltzTraP2 26.3.1", "known_error": "In our tests against HSE06 with spin–orbit coupling, r²SCAN's mean masses were 8% off for the electrons of 12 semiconductors and 13% off for the holes of nine, which were mostly too light."}, "notes": ["A carrier's mass is the harmonic mean over directions.", "The distance to the next band is the least at one k-point, among the states within 0.1 eV of the edge.", "Spin–orbit coupling on its heavy atoms can change the masses markedly.", "Spin–orbit coupling splits a degenerate valence top, and can make the holes' density-of-states mass lighter.", "The remaining notes are on the crystal's structure and ground state.", "The gap in r²SCAN is typically 20 to 30% too narrow, by our tests."], "values": {"electron_mass_mₑ": 0.28, "electron_masses_by_direction_mₑ": {"in the ab plane": 0.25, "along c": 0.35}, "electron_density_of_states_mass_mₑ": 0.27, "effective_density_of_conduction_states_at_300_K_per_cm3": 3.5e+18, "conduction_bottom_at": "Γ", "distance_to_the_next_conduction_band_eV": 1.18, "hole_mass_mₑ": 1.9, "hole_masses_by_direction_mₑ": {"in the ab plane": 2.2, "along c": 1.6}, "hole_density_of_states_mass_mₑ": 8.6, "effective_density_of_valence_states_at_300_K_per_cm3": 6.4e+20, "valence_top_at": "Γ", "distance_to_the_next_valence_band_eV": 0.0}, "structure": {"cell": {"a": 5.526, "c": 10.413}, "sites": [["Zn", "2a", 0, 0, 0], ["In", "2b", 0, 0, 0.5], ["Al", "2c", 0, 0.5, 0.25], ["S", "8g", 0.2345, 0.2444, 0.1354]], "relaxed_in": "r²SCAN", "starting_structure": "a calculated one, made by putting other elements into a structure from the Materials Project or the Crystallography Open Database and relaxing it with the learned potential PET-OMat"}, "ground_state": {"method": "r²SCAN", "program": "dft", "energy_above_hull_meV_per_atom": 3, "magnetic_order": "none"}, "notes_on_the_results": {"notes": ["Two bands meet at the valence top."]}, "run_times": {"this_property": ["r²SCAN single point with band energies, 2 runs (7 atoms, 4×4×4 k-mesh): 11 s (bands at 67 k-points) and 15 s (bands at 105 k-points) on 4 vCPUs (AMD EPYC).", "r²SCAN single point with band energies, 4 runs (7 atoms, 4×4×4 k-mesh): from 9 s (bands at 262 k-points) to 15 s (bands at 292 k-points) on 16 vCPUs (AMD EPYC), summing to 46 s.", "BoltzTraP2, band interpolation and Boltzmann transport (7 atoms, 4 bands, 694 irreducible k-points): 37 s on 4 vCPUs (Intel Xeon).", "Together these used 16 vCPU-minutes."]}}